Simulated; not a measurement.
{"formula": "Ac3Al2MoO9", "space_group": "P-3m1", "property": "effective masses", "method": {"name": "r²SCAN+U without spin–orbit coupling or phonons, as the bare bands' conductivity masses, averaged over each edge's carriers at 300 K", "program": "The DFT code and BoltzTraP2 26.3.1"}, "notes": ["A carrier's mass is the harmonic mean over directions.", "The distance to the next band is the least at one k-point, among the states within 0.1 eV of the edge.", "The masses are averaged over magnetic domains.", "Spin–orbit coupling on its heavy atoms can change the masses markedly.", "The moments are held in their order, which a real crystal may have lost at 300 K. Another order, even of nearly the same energy, can halve or double a heavy mass.", "Values are capped at 50 mₑ. A heavier mass is only rough, and the interpolation's noise can make it far too light.", "These masses can depend strongly on the U, and with the same U two codes differed by a quarter in one of our tests. Real carriers in such a crystal may hop as small polarons, which are left out.", "The remaining notes are on the crystal's structure and ground state.", "The gap in r²SCAN+U may be too narrow, but a U on Mo or W can also open a gap in a crystal that is really a metal.", "r²SCAN+U can choose the wrong magnetic order, or give one to a crystal that really has none."], "caution": "Some of these results are doubtful; see the notes after them.", "values": {"electron_mass_mₑ": 0.48, "electron_masses_by_direction_mₑ": {"in the ab plane": 0.49, "along c": 0.46}, "electron_density_of_states_mass_mₑ": 0.72, "effective_density_of_conduction_states_at_300_K_per_cm3": 1.5e+19, "distance_to_the_next_conduction_band_of_its_spin_eV": 0.0, "hole_mass_mₑ": 3.4, "hole_masses_by_direction_mₑ": {"in the ab plane": 2.4, "along c": "over 50"}, "hole_density_of_states_mass_mₑ": 8.8, "effective_density_of_valence_states_at_300_K_per_cm3": 6.5e+20, "distance_to_the_next_valence_band_of_its_spin_eV": 0.14}, "structure": {"cell": {"a": 5.563, "c": 6.866}, "sites": [["Al", "2d", "1/3", "2/3", 0.16], ["Ac", "1a", 0, 0, 0], ["Ac", "2d", "1/3", "2/3", 0.6725], ["Mo", "1b", 0, 0, 0.5], ["O", "3e", 0.5, 0, 0], ["O", "6i", 0.1741, 0.8259, 0.3198]], "relaxed_in": "r²SCAN+U (U = 2.7 eV on Mo)", "starting_structure": "a calculated one from the Alexandria database"}, "ground_state": {"method": "r²SCAN+U", "program": "dft", "energy_above_hull_meV_per_atom": 26, "magnetic_order": "antiferromagnetic"}, "notes_on_the_results": {"notes": ["Two bands of one spin meet at the conduction bottom, to within 5 meV.", "Holes: 2.35 mₑ in the ab plane and 52 along c, with a harmonic mean of 3.44. Their density-of-states mass, with all bands and valleys, is 8.80 mₑ. At the edge's own wavevector, the next band of its spin lies 0.24 eV lower. Among the states within 0.1 eV of the edge, that vertical distance falls to about 0.14 eV.", "The magnetic cell is twice as large as the crystal's primitive cell. That folds the bands, so the next band can be the same one, brought from another wavevector.", "The remaining notes are on the crystal's structure and ground state.", "A non-collinear magnetic order, of which none was calculated, is likely to be lower."], "on_the_method": {"known_error": "We have no test on magnets or on bands as narrow as its holes', whose masses depend strongly on the functional and the U, and whose real carriers often hop as small polarons."}}, "run_times": {"this_property": ["r²SCAN+U single point with band energies, 7 runs (30 atoms, 144 k-points, spin-polarised): from 61 s (bands at 40 k-points) to 7.0 min (bands at 320 k-points) on 16 vCPUs, summing to 27 min.", "BoltzTraP2, band interpolation and Boltzmann transport (30 atoms, 10 bands, 562 irreducible k-points): 24 s on 4 vCPUs (AMD EPYC).", "Together these used 7.2 vCPU-hours."]}}